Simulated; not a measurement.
{"formula": "BaLa2In2O7", "space_group": "P4_2/mnm", "property": "band gap under pressure", "method": {"name": "r²SCAN, from cells of slightly less and more volume with the shape and atoms relaxed, at 0 K", "program": "dft", "known_error": "In our tests of r²SCAN on nine mostly stiff crystals without moments, the gap's dE/d ln V was on average 1.0 eV from the measured one and its dE/dP 7 meV per GPa, though a soft crystal's error per GPa can be many times that."}, "notes": ["The remaining notes are on the crystal's structure and ground state.", "The gap in r²SCAN is typically 20 to 30% too narrow, by our tests."], "values": {"gap_slope_with_pressure_meV_per_GPa": 52.1, "gap_slope_with_log_volume_eV": -7.05, "least_direct_gap_slope_with_log_volume_eV": -7.05, "hydrostatic_bulk_modulus_GPa": 135}, "structure": {"cell": {"a": 5.942, "c": 20.798}, "sites": [["Ba", "4f", 0.2421, 0.2421, 0], ["La", "8j", 0.2257, 0.2257, 0.1846], ["In", "8j", 0.2424, 0.2424, 0.3989], ["O", "4e", 0, 0, 0.0914], ["O", "4e", 0, 0, 0.3679], ["O", "4g", 0.2969, 0.7031, 0], ["O", "8h", 0, 0.5, 0.1131], ["O", "8j", 0.3136, 0.3136, 0.29]], "relaxed_in": "r²SCAN", "starting_structure": "a measured one from the Crystallography Open Database"}, "ground_state": {"method": "r²SCAN", "program": "dft", "energy_above_hull_meV_per_atom": 0, "band_gap_eV": 3.27, "magnetic_order": "none"}, "notes_on_the_results": {"notes": ["With 2% less and more volume (steps of 0.02 in ln V), and the shape and atoms relaxed, the pressure changes by +2.83 and −2.58 GPa, which is a bulk modulus of 135 GPa. Each 1% of volume changes a by 0.32% and c by 0.35%.", "The r²SCAN gap changes by +140 meV when squeezed and by −142 meV when stretched, so dE/d ln V is −7.05 eV and dE/dP is 52.1 meV per GPa.", "The gap stays direct, so the least direct gap has nearly the same slope."]}, "run_times": {"this_property": ["r²SCAN relaxation in a fixed cell, 5 runs (48 atoms, 50 k-points): from 26 s (2 steps) to 61 s (6 steps) on 16 vCPUs (AMD EPYC), summing to 3.5 min.", "r²SCAN single point with band energies, 3 runs (48 atoms, 16 k-points, bands at 17 k-points): 20 to 21 s each on 16 vCPUs (AMD EPYC), summing to 61 s.", "Together these used 73 vCPU-minutes."]}}